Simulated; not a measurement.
{"material": "amorphous Nb₀.₈Ba₀.₂O₂.₂ on monolayer WS₂", "family": "amorphous insulators on monolayer channels", "design": {"channel": "WS2", "host": "Nb", "guest": "Ba", "share": 0.2, "nitrogen": 0}, "what": "one cell of amorphous Nb₀.₈Ba₀.₂O₂.₂", "formula": "Ba6Nb24O66", "method": "Quenched from the melt with the learned potential PET-MAD, which also gave the vibrations, and relaxed with its cell in r²SCAN (our DFT code). The gap with vibrations is from one snapshot, so its difference from the gap at rest is noisy. A gap is at Γ. It passes over one filled level for every 20 anions, and up to as many empty ones that are spread over fewer than ten atoms. The number of empty levels that are passed over is 0 in r²SCAN, 0 in HSE06, and in dielectric-dependent PBE0 0 at rest and 1 in the snapshot. So those four gaps may not all end on the same level. With no empty level passed over in each, and the same filled ones, the gaps would be 3.58, 4.61, 5.46 and 5.20 eV. Our DFT code is version 0.2.0, and VASP is version 6.6.1, in our patched build r10. PET-MAD gives forces in two ways, as the gradient of its energy and by a quicker direct prediction, which needn't agree with it. This cell was quenched with the gradient, and the glasses in the method's own check against measurements with the direct forces. The optical permittivity is from r²SCAN in VASP.", "check_against_measurements": {"summary": "This method failed its check, against 20 barriers for holes by photoemission on MoS₂ and WS₂ of one or more layers. A change of insulator was 1.31 eV off (root mean square), where 0.5 was allowed and predicting no change gives 1.28. The values were 1.0 eV off, and the worst, one each of TiO₂ and ZnO, 2.5 eV. Three changes of channel on silica were 0.95 eV off, against 0.57. Six conduction edges by internal photoemission were from 0.4 eV too low to 1.4 eV too high. These figures are from before hydrogen was tethered to the anions in the melt. The channel's gap, which the barrier for electrons subtracts, is unchecked, as are the density, the permittivity and the bonds.", "properties": {}}, "caveats": ["By our own rule, a cell is partly crystallised if its cations' strongest Bragg peak is over half a perfect crystal's. Glassy ones have 0.15 to 0.4 of it, and some lie between.", "The hybrid's gaps of these glasses can miss those of real films by about 2 eV either way. Silica's is 9.9 eV against a measured 8.9 (Afanas'ev and Stesmans, 2000)."], "quench_ps": 14.4, "partly_crystallised": false, "density_g_cm3": 4.264, "optical_permittivity_zz": 3.858, "gap_ev": {"r2scan": 3.579, "hse06": 4.613, "dielectric_dependent_pbe0": 5.462, "dielectric_dependent_pbe0_with_vibrations": 5.361}, "cations": {"Ba": {"anions_around": 6.5, "median_bond_angstrom": 2.742}, "Nb": {"anions_around": 5.25, "median_bond_angstrom": 1.95}}, "largest_force_left_ev_angstrom": 0.04, "structure_from_learned_potential": {"lattice_angstrom": [[11.782, 0.0, 0.0], [0.0, 11.782, 0.0], [0.0, 0.0, 11.782]], "sites_fractional": [["O", 0.3327, 0.4847, 0.1408], ["O", 0.3535, 0.2484, 0.1943], ["Ba", 0.9115, 0.4104, 0.8855], ["Nb", 0.9422, 0.7135, 0.843], ["O", 0.7703, 0.1459, 0.2376], ["O", 0.5486, 0.1658, 0.66], ["O", 0.3799, 0.9401, 0.4958], ["O", 0.4123, 0.7409, 0.6334], ["Nb", 0.1856, 0.5848, 0.88], ["Nb", 0.6661, 0.0443, 0.2971], ["O", 0.5801, 0.5583, 0.5126], ["Nb", 0.1785, 0.1468, 0.9623], ["O", 0.6774, 0.4336, 0.1417], ["Ba", 0.3892, 0.4763, 0.6013], ["O", 0.2896, 0.6482, 0.9908], ["O", 0.7137, 0.7013, 0.0667], ["Nb", 0.001, 0.6821, 0.1547], ["O", 0.7981, 0.0256, 0.0322], ["O", 0.0867, 0.9664, 0.3925], ["O", 0.7034, 0.9644, 0.6705], ["Nb", 0.4923, 0.9373, 0.9619], ["O", 0.9984, 0.0892, 0.2201], ["O", 0.0292, 0.6966, 0.997], ["Nb", 0.649, 0.5801, 0.1546], ["Nb", 0.685, 0.1012, 0.6048], ["O", 0.1279, 0.2168, 0.821], ["Ba", 0.912, 0.0169, 0.8111], ["O", 0.8877, 0.3833, 0.6666], ["O", 0.8796, 0.2807, 0.0768], ["O", 0.1366, 0.5811, 0.1978], ["O", 0.0419, 0.7194, 0.3278], ["O", 0.9863, 0.3079, 0.4498], ["Ba", 0.951, 0.8159, 0.5026], ["Nb", 0.6446, 0.6629, 0.4265], ["Nb", 0.164, 0.2164, 0.6611], ["O", 0.6984, 0.4346, 0.8967], ["O", 0.2216, 0.802, 0.4424], ["Nb", 0.895, 0.2616, 0.5803], ["O", 0.6828, 0.918, 0.2059], ["O", 0.1065, 0.8602, 0.1656], ["Nb", 0.3941, 0.6649, 0.1115], ["Nb", 0.1418, 0.3785, 0.4227], ["Nb", 0.1254, 0.992, 0.2311], ["Nb", 0.1926, 0.6628, 0.3426], ["O", 0.8651, 0.8368, 0.9359], ["O", 0.2073, 0.1351, 0.5194], ["O", 0.1164, 0.3634, 0.2608], ["O", 0.5132, 0.624, 0.228], ["O", 0.2755, 0.5025, 0.7943], ["O", 0.2885, 0.3525, 0.433], ["O", 0.2765, 0.0261, 0.314], ["O", 0.799, 0.1642, 0.6972], ["O", 0.536, 0.0663, 0.8641], ["O", 0.0124, 0.153, 0.6354], ["Nb", 0.3889, 0.7711, 0.4878], ["Ba", 0.841, 0.3762, 0.2777], ["O", 0.015, 0.109, 0.9932], ["O", 0.1247, 0.4784, 0.9935], ["Nb", 0.2279, 0.984, 0.4802], ["O", 0.1884, 0.7415, 0.8056], ["O", 0.4652, 0.039, 0.0815], ["O", 0.6955, 0.0196, 0.4494], ["O", 0.6321, 0.8757, 0.9489], ["O", 0.5323, 0.7802, 0.4127], ["O", 0.3322, 0.6251, 0.4376], ["O", 0.9606, 0.814, 0.724], ["O", 0.7603, 0.2291, 0.499], ["O", 0.4425, 0.8053, 0.0579], ["O", 0.7501, 0.7285, 0.5185], ["O", 0.9062, 0.5656, 0.1572], ["O", 0.1858, 0.2786, 0.0438], ["O", 0.1281, 0.5353, 0.4304], ["O", 0.8865, 0.8081, 0.1663], ["O", 0.3025, 0.717, 0.2313], ["O", 0.481, 0.3249, 0.8557], ["Nb", 0.4497, 0.1822, 0.7974], ["Nb", 0.7729, 0.8521, 0.0658], ["O", 0.0372, 0.5811, 0.8056], ["O", 0.3257, 0.2058, 0.6957], ["O", 0.7267, 0.5948, 0.3032], ["Nb", 0.3769, 0.1049, 0.2033], ["O", 0.3907, 0.8921, 0.838], ["Nb", 0.894, 0.1309, 0.1023], ["Nb", 0.5541, 0.47, 0.8932], ["O", 0.1575, 0.979, 0.8732], ["Ba", 0.6387, 0.7494, 0.7273], ["O", 0.8126, 0.6398, 0.8203], ["O", 0.147, 0.3581, 0.6082], ["O", 0.2267, 0.0624, 0.1112], ["O", 0.1925, 0.9349, 0.6374], ["Nb", 0.1946, 0.4249, 0.1294], ["O", 0.5345, 0.5546, 0.7687], ["O", 0.5159, 0.0977, 0.2955], ["O", 0.329, 0.1362, 0.9042], ["Nb", 0.239, 0.8849, 0.784], ["O", 0.5218, 0.5691, 0.0205]]}, "structure_after_r2scan": {"lattice_angstrom": [[11.776, -0.287, -0.091], [-0.287, 11.94, -0.283], [-0.091, -0.283, 11.397]], "sites_fractional": [["O", 0.3227, 0.5001, 0.1621], ["O", 0.393, 0.2437, 0.2282], ["Ba", 0.8973, 0.4342, 0.9015], ["Nb", 0.9564, 0.7125, 0.819], ["O", 0.7835, 0.1464, 0.2432], ["O", 0.5426, 0.1411, 0.6517], ["O", 0.3844, 0.9363, 0.5143], ["O", 0.428, 0.7337, 0.6429], ["Nb", 0.1883, 0.5891, 0.8748], ["Nb", 0.6828, 0.0393, 0.3042], ["O", 0.565, 0.5339, 0.4661], ["Nb", 0.1907, 0.1493, 0.9709], ["O", 0.6436, 0.4223, 0.1493], ["Ba", 0.3845, 0.4665, 0.5825], ["O", 0.28, 0.6632, 0.0008], ["O", 0.7087, 0.7037, 0.0471], ["Nb", 0.9953, 0.6806, 0.1469], ["O", 0.8196, 0.0233, 0.028], ["O", 0.0926, 0.961, 0.3965], ["O", 0.706, 0.9487, 0.672], ["Nb", 0.5033, 0.946, 0.9638], ["O", 0.0096, 0.0883, 0.2254], ["O", 0.028, 0.693, 0.9866], ["Nb", 0.6438, 0.5683, 0.127], ["Nb", 0.6847, 0.0811, 0.6075], ["O", 0.1396, 0.208, 0.8222], ["Ba", 0.9248, 0.0165, 0.8109], ["O", 0.8725, 0.374, 0.6765], ["O", 0.8759, 0.2818, 0.0783], ["O", 0.1289, 0.5912, 0.1952], ["O", 0.0325, 0.7229, 0.3293], ["O", 0.9659, 0.3086, 0.4451], ["Ba", 0.9083, 0.8376, 0.4747], ["Nb", 0.6238, 0.6513, 0.3953], ["Nb", 0.1659, 0.2225, 0.6587], ["O", 0.6866, 0.4943, 0.9452], ["O", 0.2161, 0.8017, 0.4626], ["Nb", 0.886, 0.2545, 0.5825], ["O", 0.693, 0.9215, 0.197], ["O", 0.1111, 0.8617, 0.1615], ["Nb", 0.3916, 0.6827, 0.1227], ["Nb", 0.117, 0.3834, 0.4162], ["Nb", 0.1334, 0.993, 0.2348], ["Nb", 0.1799, 0.6664, 0.3502], ["O", 0.8708, 0.8293, 0.9204], ["O", 0.2135, 0.1295, 0.5289], ["O", 0.0905, 0.3738, 0.2467], ["O", 0.5261, 0.6369, 0.2222], ["O", 0.2914, 0.5155, 0.7958], ["O", 0.2605, 0.3493, 0.4152], ["O", 0.2863, 0.0193, 0.3265], ["O", 0.7963, 0.1536, 0.7043], ["O", 0.5364, 0.0643, 0.8617], ["O", 0.0082, 0.1586, 0.6295], ["Nb", 0.3876, 0.769, 0.4995], ["Ba", 0.8164, 0.3855, 0.2778], ["O", 0.03, 0.1317, 0.0014], ["O", 0.126, 0.4759, 0.9822], ["Nb", 0.2336, 0.9757, 0.4917], ["O", 0.1762, 0.7477, 0.8065], ["O", 0.4811, 0.0486, 0.0906], ["O", 0.7292, 0.9923, 0.4501], ["O", 0.638, 0.8803, 0.9433], ["O", 0.5207, 0.7744, 0.4126], ["O", 0.3163, 0.6247, 0.446], ["O", 0.9622, 0.8137, 0.7014], ["O", 0.7486, 0.2063, 0.4993], ["O", 0.45, 0.8165, 0.0734], ["O", 0.7289, 0.7135, 0.5028], ["O", 0.8986, 0.5601, 0.132], ["O", 0.2228, 0.2876, 0.0495], ["O", 0.1102, 0.5386, 0.4312], ["O", 0.888, 0.8035, 0.163], ["O", 0.303, 0.7284, 0.2499], ["O", 0.51, 0.3132, 0.8629], ["Nb", 0.4521, 0.1799, 0.7889], ["Nb", 0.7787, 0.8461, 0.0536], ["O", 0.0449, 0.5755, 0.7888], ["O", 0.3346, 0.2396, 0.6976], ["O", 0.7286, 0.6008, 0.2753], ["Nb", 0.3956, 0.1016, 0.223], ["O", 0.386, 0.8857, 0.8555], ["Nb", 0.9021, 0.1379, 0.1104], ["Nb", 0.5426, 0.4742, 0.8895], ["O", 0.148, 0.9748, 0.9044], ["Ba", 0.6499, 0.7391, 0.7237], ["O", 0.828, 0.6303, 0.7949], ["O", 0.1399, 0.3592, 0.6061], ["O", 0.2399, 0.073, 0.1216], ["O", 0.2014, 0.9515, 0.6605], ["Nb", 0.1891, 0.4326, 0.1265], ["O", 0.5437, 0.5362, 0.7514], ["O", 0.5335, 0.0816, 0.3218], ["O", 0.3299, 0.1197, 0.8864], ["Nb", 0.2336, 0.8922, 0.8062], ["O", 0.4918, 0.5692, 0.0143]]}, "run_times": ["r²SCAN and HSE06 on the channel in our DFT code, 2 runs (3 to 12 atoms): 22 to 28 s each on 16 vCPUs (AMD EPYC, Intel Xeon).", "melt and quench of the film with PET-MAD, 16 runs (124 atoms): 1,020 to 2,087 s each on 4 vCPUs (AMD EPYC, Intel Xeon).", "relaxation of the sheet on the film with PET-MAD and D3, 16 runs (160 atoms): 394 to 878 s each on 4 vCPUs (AMD EPYC).", "r²SCAN+rVV10 relaxation of the stack in our DFT code, 16 runs (160 atoms): 66 to 257 s each on 16 vCPUs (AMD EPYC, Intel Xeon).", "melt, quench and vibrations of the glass with PET-MAD, on its energy's gradient, 6 runs (96 atoms): 2,501 to 3,493 s each on 4 vCPUs (AMD EPYC).", "r²SCAN relaxation of the glass in our DFT code, 6 runs (96 atoms): 275 to 470 s each on 16 vCPUs (AMD EPYC, Intel Xeon).", "levels of the glass in our DFT code, once with HSE06 and twice with dielectric-dependent PBE0, 6 runs (96 atoms): 262 to 711 s each on 16 vCPUs (AMD EPYC, Intel Xeon)."]}